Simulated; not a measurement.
{"formula": "Cs3Sn2GeBr9", "space_group": "P-3m1", "property": "Mössbauer parameters", "of": {"nucleus": "119Sn"}, "method": {"name": "r²SCAN+rVV10", "program": "dft", "known_error": "In our tests its isomer shifts missed 27 measured ones by 0.12 mm/s on average, and its splittings were typically a quarter off, and too large for tin(II)."}, "notes": ["The parameters are for atoms at rest. Velocities are for the γ ray of 23.87 keV. The splitting has the sign of eQVzz, for the excited level's tabulated quadrupole moment Q of −132 mb (Stone, IAEA, INDC(NDS)-0833, 2021).", "The isomer shift is against CaSnO₃ or SnO₂, from the density at the nucleus by a straight line that is fitted to the measured shifts of 27 sites. How well it ranks similar crystals hasn't been tested.", "Spin–orbit coupling is left out, which can move the gradients at and beside Sn. In our tests it moved some heavy elements' by next to nothing, and Bi's in Bi₂Se₃ by over half.", "The remaining notes are on the crystal's structure and ground state.", "The ground state's two gaps alone don't show whether spin–orbit coupling has inverted the bands.", "With spin–orbit coupling a gap in r²SCAN+rVV10 is usually too narrow, unless the bands are inverted, so it needn't be nearer the real one than the gap without."], "caution": "The crystal's structure or ground state is in some doubt; see the notes after the results.", "structure": {"cell": {"a": 8.024, "c": 9.83}, "sites": [["Cs", "1a", 0, 0, 0], ["Cs", "2d", "1/3", "2/3", 0.3359], ["Sn", "2d", "1/3", "2/3", 0.8261], ["Ge", "1b", 0, 0, 0.5], ["Br", "3e", 0.5, 0, 0], ["Br", "6i", 0.1617, 0.8383, 0.6609]], "relaxed_in": "r²SCAN+rVV10", "starting_structure": "a calculated one from the Alexandria database"}, "values": {"sites": {"Sn": {"isomer_shift_mm_per_s": 3.97, "quadrupole_splitting_mm_per_s": 0.01, "Vzz_1e21_V_per_m2": -0.091, "asymmetry": 0, "Vzz_axis": "along c"}}}, "ground_state": {"method": "r²SCAN+rVV10", "program": "dft", "energy_above_hull_meV_per_atom": 15, "magnetic_order": "none"}, "notes_on_the_results": {"notes": ["By Löwdin's projections, Sn's valence shell holds 1.88 s and 1.57 p electrons, of which the p orbital along the axis of Vzz holds 0.52 electrons, and the two across it 0.52 each on average. These counts move charge from anions to cations, so they compare only between sites with like neighbours, and to about 0.03 electron. In our tests an imbalance of under 0.2 electron followed the gradient poorly. In a few test crystals an s electron was worth about +3.6 mm/s of shift, and a p electron −0.4.", "The remaining notes are on the crystal's structure and ground state.", "In r²SCAN+rVV10, a gap as narrow as this crystal's is often half the real one, or less."]}, "run_times": {"this_property": ["r²SCAN+rVV10 single point with electric field gradients (15 atoms, 100 k-points): 13 s on 16 vCPUs (Intel Xeon).", "r²SCAN+rVV10 single point (15 atoms, 100 k-points): 14 s on 16 vCPUs (Intel Xeon).", "Together these used 7.2 vCPU-minutes."]}}